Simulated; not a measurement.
{"formula": "K4Ge(P2S6)2", "space_group": "C2/c", "property": "relaxed structure and ground state", "method": {"name": "AM05", "program": "VASP 6.6.1", "in_general": "The crystal is relaxed with density functional theory in VASP, a plane-wave PAW code, using AM05, a GGA functional, with spin. DFT starts from a learned potential's guess (PET-MAD or PET-OMat) where that lies near the starting structure, and from the starting structure too where the guess goes far. A few collinear magnetic orders are tried wherever a moment survives, and the relaxation keeps the starting symmetry unless such an order lowers it. All this is at 0 K, for perfectly ordered crystals, without zero-point energy, spin–orbit coupling, a Hubbard U or long-range dispersion forces. VASP gives the energies, forces and stresses, and our own optimiser moves the atoms and the cell, with the stress corrected for the finite cutoff."}, "values": {"volume_Å3_per_atom": 28.51, "density_g_per_cm3": 2.05, "band_gap_eV": 2.28, "least_direct_gap_eV": 2.33, "magnetic_order": "none"}, "structure": {"cell": {"a": 12.712, "b": 8.15, "c": 23.62, "beta": 101.85}, "sites": [["K", "8f", 0.1053, 0.0774, 0.1767], ["K", "8f", 0.1917, 0.4839, 0.5434], ["Ge", "4e", 0, 0.5389, 0.25], ["P", "8f", 0.1007, 0.2966, 0.8739], ["P", "8f", 0.1441, 0.434, 0.3827], ["S", "8f", 0.0377, 0.3132, 0.417], ["S", "8f", 0.0564, 0.3247, 0.6803], ["S", "8f", 0.0807, 0.2144, 0.9493], ["S", "8f", 0.1375, 0.3787, 0.2922], ["S", "8f", 0.1964, 0.1754, 0.8316], ["S", "8f", 0.2029, 0.0869, 0.5779]], "relaxed_in": "AM05", "starting_structure": "a measured one from the Crystallography Open Database", "before_relaxation": {"space_group": "C2/c", "cell": {"a": 12.169, "b": 7.838, "c": 23.185, "beta": 100.19}, "sites": [["K", "8f", 0.0974, 0.0821, 0.1841], ["K", "8f", 0.1862, 0.4786, 0.5458], ["Ge", "4e", 0, 0.5367, 0.25], ["P", "8f", 0.0955, 0.2906, 0.874], ["P", "8f", 0.1473, 0.4357, 0.3834], ["S", "8f", 0.0406, 0.3019, 0.4192], ["S", "8f", 0.0655, 0.3275, 0.6797], ["S", "8f", 0.0764, 0.2097, 0.9511], ["S", "8f", 0.1413, 0.3722, 0.2922], ["S", "8f", 0.1899, 0.159, 0.8285], ["S", "8f", 0.1951, 0.0711, 0.5783]]}}, "measured": ["Measured at an unlisted temperature: a = 12.169 Å, b = 7.838 Å, c = 23.185 Å and β = 100.19° (Morris et al., Journal of the American Chemical Society, 2012; COD 4119038). The relaxed volume is 10.0% larger. In the measured cell, the relaxed fractional coordinates put every atom within 0.22 Å of its measured place."], "notes_on_the_results": {"notes": ["Relaxed K₄Ge(P₂S₆)₂: space group C2/c, 42 atoms in the primitive cell, 28.51 Å³ per atom, 2.05 g/cm³", "Neighbours: K1 has 6 S at 3.16 to 3.63 Å [3 more S at 4.13 to 4.15 Å]. K2 has 7 S at 3.33 to 3.64 Å [3 more S at 4.13 to 4.17 Å]. Ge has 4 S (2 at 2.22 and 2 at 2.25 Å) [GeS₄ tetrahedron, angles 106 to 120°]. P1 and P2 have 3 S at 1.97 to 2.17 Å and 1 P at 2.26 Å. S1 and S6 have 1 P at 1.98 Å and 3 K at 3.16 to 3.64 Å. S2 has 1 P at 2.15 Å, 1 Ge at 2.22 Å (P–S–Ge 95°) and 1 K at 3.34 Å. S3 and S5 have 1 P at 1.97 to 1.99 Å and 2 K at 3.26 to 3.42 Å. S4 has 1 P at 2.17 Å, 1 Ge at 2.25 Å (P–S–Ge 101°) and 2 K at 3.59 and 3.63 Å. The shortest K–P distance is 3.74 Å.", "Elemental S couldn't be calculated in AM05, so there is no formation energy.", "Magnetism: no moments survive from a start with parallel spins.", "Band gap (AM05): 2.28 eV, indirect, from a point near k = (0.47, 0.02, −0.54) to a point near k = (0, 0.17, 0). At their nearest, the two edges' k-points lie 0.28 Å⁻¹ apart. The least direct gap is 2.33 eV, at Γ. Here k is in the reciprocal axes of the conventional cell."]}, "run_times": {"this_calculation": ["The learned potential PET-MAD, first guess at the structure, which DFT may not use (42 atoms): 14 s on 4 vCPUs (AMD EPYC).", "VASP, AM05 single point, 2 runs (42 atoms): 4.8 min (16 k-points) and 43 min (9 k-points, spin-polarised, light settings) on 32 vCPUs.", "The learned potential PET-OMat, finite-difference Hessian to precondition DFT's relaxation (42 atoms): 12 s on 4 vCPUs (AMD EPYC).", "VASP, AM05 relaxation (42 atoms, 9 k-points, 6 steps): 11 min on 32 vCPUs (AMD EPYC).", "VASP, AM05 single point with band energies (42 atoms, 9 k-points, bands at 117 k-points): 21 min on 32 vCPUs (AMD EPYC).", "Together these used 43 vCPU-hours."]}}